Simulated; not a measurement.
{"formula": "C13H18Cl2FeN4O", "space_group": "P1", "property": "orbital make-up of the electronic states", "method": {"name": "r²SCAN+rVV10, with Löwdin's projections of the states", "program": "our DFT code", "known_error": "In our tests on 61 crystals, our DFT code and VASP agreed within 0.05 eV on a centre and 1 point on a share nine times in ten, but another choice of orbitals often changes a share by 10 to 60% of itself, and typically moves a centre by 0.1 eV, or by 0.3 for an early metal's d and 0.7 for a metal's p."}, "notes": ["Our DFT code projects the states on free atoms' orbitals, made orthogonal by Löwdin's method, and our own script averages over energy, so counts and shares are approximate.", "A shell's centre is the mean energy of the middle 80% of its filled states, over all its element's atoms, and its marks are the means around their 10% and 90% points. Its count includes its share of the bonds, so a formally empty shell has one too.", "Energies are from the valence-band top, and states are counted down to −12 eV. A shell may have gaps between its marks, so its centre is a mean and needn't be a level. Weight in a distant band can pull a mark far out, and the centre too.", "The shares of the highest filled and the lowest empty state are means over any states that are degenerate with them. Those within 0.3 eV can differ, since a flatter band nearby can outweigh that state.", "The rest of the states lies in shells that aren't named, such as most elements' outer s, or in no orbital, as between the atoms. Most metals' empty p shells aren't projected on, so their neighbours' counts and shares take in part of that weight.", "The remaining notes are on the crystal's structure and ground state.", "Without a U, the gap in r²SCAN+rVV10 of a compound with moments on an open d shell can be several times too narrow.", "r²SCAN+rVV10 can choose the wrong magnetic order, or give one to a crystal that really has none."], "caution": "Some of these results are doubtful; see the notes after them.", "structure": {"cell": {"a": 6.877, "b": 7.389, "c": 8.976, "alpha": 113.81, "beta": 92.17, "gamma": 108.24}, "sites": [["N", "1a", 0, 0, 0], ["N", "1a", 0.0146, 0.209, 0.33], ["N", "1a", 0.3272, 0.7999, 0.0446], ["N", "1a", 0.4802, 0.6246, 0.3233], ["H", "1a", 0.0116, 0.5009, 0.7292], ["H", "1a", 0.064, 0.4818, 0.2884], ["H", "1a", 0.0933, 0.1908, 0.5507], ["H", "1a", 0.1617, 0.8856, 0.8191], ["H", "1a", 0.1943, 0.7308, 0.5631], ["H", "1a", 0.3253, 0.5831, 0.609], ["H", "1a", 0.3403, 0.346, 0.9299], ["H", "1a", 0.3985, 0.4077, 0.7612], ["H", "1a", 0.4402, 0.7561, 0.3745], ["H", "1a", 0.6175, 0.639, 0.2811], ["H", "1a", 0.596, 0.5128, 0.9404], ["H", "1a", 0.5948, 0.1504, 0.967], ["H", "1a", 0.6443, 0.0255, 0.6718], ["H", "1a", 0.7113, -0.0059, 0.2246], ["H", "1a", 0.7382, 0.2508, 0.2533], ["H", "1a", 0.821, 0.11, 0.4811], ["H", "1a", 0.8518, 0.4784, 0.559], ["H", "1a", 0.937, 0.8892, 0.5957], ["Fe", "1a", 0.177, 0.9855, 0.2019], ["C", "1a", 0.0314, 0.9391, 0.8439], ["C", "1a", 0.1476, 0.4265, 0.3573], ["C", "1a", 0.1807, 0.5716, 0.544], ["C", "1a", 0.3494, 0.4341, 0.2943], ["C", "1a", 0.3719, 0.653, 0.9761], ["C", "1a", 0.43, 0.4702, 0.8963], ["C", "1a", 0.7158, 0.087, 0.9264], ["C", "1a", 0.7451, 0.0181, 0.7636], ["C", "1a", 0.8157, 0.1348, 0.217], ["C", "1a", 0.8455, 0.074, 0.0415], ["C", "1a", 0.9067, 0.9426, 0.7211], ["C", "1a", 0.9735, 0.2256, 0.496], ["C", "1a", 0.9915, 0.454, 0.596], ["O", "1a", 0.3894, 0.2704, 0.2174], ["Cl", "1a", 0.3913, 0.0595, 0.4642], ["Cl", "1a", 0.9083, 0.6804, 0.1859]], "relaxed_in": "r²SCAN+rVV10", "starting_structure": "a measured one from the Crystallography Open Database"}, "values": {"filled_shells": {"N 2p": {"electrons_per_atom": 3.5, "centre_eV": -6.46, "lower_mark_eV": -10.3, "upper_mark_eV": -3.4}, "H 1s": {"electrons_per_atom": 0.6, "centre_eV": -7.46, "lower_mark_eV": -10.7, "upper_mark_eV": -4.7}, "Fe 3d": {"electrons_per_atom": 6.2, "centre_eV": -3.04, "lower_mark_eV": -5.7, "upper_mark_eV": -0.3}, "C 2p": {"electrons_per_atom": 2.6, "centre_eV": -7.03, "lower_mark_eV": -10.0, "upper_mark_eV": -4.0}, "O 2p": {"electrons_per_atom": 4.7, "centre_eV": -5.9, "lower_mark_eV": -9.4, "upper_mark_eV": -3.2}, "Cl 3p": {"electrons_per_atom": 5.7, "centre_eV": -3.49, "lower_mark_eV": -4.9, "upper_mark_eV": -2.7}}, "shares_within_0.3_eV_of_the_valence_band_top_percent": {"Fe 3d": 89, "C 2p": 5, "Cl 3p": 3, "H 1s": 1, "N 2p": 1, "the rest": 2}, "shares_within_0.3_eV_of_the_conduction_band_bottom_percent": {"Fe 3d": 67, "C 2p": 20, "N 2p": 6, "Cl 3p": 2, "H 1s": 1, "the rest": 3}, "shares_of_the_highest_filled_state_percent": {"Fe 3d": 90, "C 2p": 5, "Cl 3p": 3, "H 1s": 1, "N 2p": 1, "the rest": 1}, "shares_of_the_lowest_empty_state_percent": {"Fe 3d": 51, "C 2p": 32, "N 2p": 10, "Cl 3p": 2, "H 1s": 1, "the rest": 4}, "other_spins_edge_below_the_valence_band_top_eV": 1.26, "other_spins_edge_above_the_conduction_band_bottom_eV": 0.35, "top_and_bottom_have_opposite_spins": false}, "ground_state": {"method": "r²SCAN+rVV10", "program": "our DFT code", "energy_above_hull_meV_per_atom": 175, "magnetic_order": "ferromagnetic", "kind_of_order_is_decided_in_this_method": false}, "notes_on_the_results": {"notes": ["What a shell has below the lowest energy that is counted, as in the 2s bands of N, O and F, is left out, so its count can be short. That limit may run through a band here, so the marks and centres of N 2p, H 1s and C 2p may depend on it.", "The remaining notes are on the crystal's structure and ground state.", "The magnetic order is undecided, since the lowest states are too close to rank with confidence."]}, "run_times": {"this_property": ["Our DFT code, r²SCAN+rVV10 single point with density of states (39 atoms, 48 k-points, 567-point k-mesh for the density of states, spin-polarised): 7.3 min on 16 vCPUs (AMD EPYC)."]}}